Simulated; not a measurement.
{"formula": "NbMnGa", "space_group": "Imma", "property": "orbital make-up of the electronic states", "method": {"name": "r²SCAN, with Löwdin's projections of the states", "program": "our DFT code", "known_error": "In our tests on 61 crystals, our DFT code and VASP agreed within 0.05 eV on a centre and 1 point on a share nine times in ten, but another choice of orbitals often changes a share by 10 to 60% of itself, and typically moves a centre by 0.1 eV, or by 0.3 for an early metal's d and 0.7 for a metal's p."}, "notes": ["Our DFT code projects the states on free atoms' orbitals, made orthogonal by Löwdin's method, and our own script averages over energy, so counts and shares are approximate.", "A shell's centre is the mean energy of the middle 80% of its filled states, over all its element's atoms, and its marks are the means around their 10% and 90% points. Its count includes its share of the bonds, so a formally empty shell has one too.", "Energies are from the Fermi level, and states are counted down to −12 eV, or −17 for Nb 4d, Ga 4s and Ga 4p. A shell may have gaps between its marks, so its centre is a mean and needn't be a level. Weight in a distant band can pull a mark far out, and the centre too.", "Densities of states are of both spins, and are converged to about 5%, except beside narrow peaks and in dips. Those at the Fermi level are averaged over about 0.1 eV, so beside a steep edge they take in its tail.", "The rest of the states lies in shells that aren't named, such as most elements' outer s, or in no orbital, as between the atoms. Most metals' empty p shells aren't projected on, so their neighbours' counts and shares take in part of that weight.", "The remaining notes are on the crystal's structure and ground state.", "r²SCAN can give a metal moments that are too large, or that the real one lacks, and can choose the wrong order.", "r²SCAN's large moments on Mn made several metals' volumes over 5% too large in our tests."], "values": {"filled_shells": {"Nb 4d": {"electrons_per_atom": 4.3, "centre_eV": -1.92, "lower_mark_eV": -4.9, "upper_mark_eV": -0.6}, "Mn 3d": {"electrons_per_atom": 5.6, "centre_eV": -3.12, "lower_mark_eV": -4.4, "upper_mark_eV": -1.1}, "Ga 4s": {"electrons_per_atom": 1.1, "centre_eV": -7.59, "lower_mark_eV": -9.8, "upper_mark_eV": -3.1}, "Ga 4p": {"electrons_per_atom": 2.5, "centre_eV": -3.6, "lower_mark_eV": -7.3, "upper_mark_eV": -1.2}}, "states_at_the_fermi_level_per_eV_per_atom": 0.34, "mean_states_per_eV_per_atom_in_ranges_from_the_fermi_level": {"−1.5 to 0 eV": 0.8, "−0.3 to 0 eV": 0.3, "0 to 0.3 eV": 0.56, "0 to 1.5 eV": 0.84}, "shares_at_the_fermi_level_percent": {"Nb 4d": 44, "Mn 3d": 36, "Ga 4p": 10, "Ga 4s": 1, "the rest": 9}, "states_at_the_fermi_level_per_eV_per_atom_of_its_element": {"Nb 4d": 0.45, "Mn 3d": 0.37, "Ga 4s": 0.012, "Ga 4p": 0.11}}, "structure": {"cell": {"a": 4.944, "b": 5.153, "c": 7.136}, "sites": [["Nb", "4e", 0, 0.25, 0.631], ["Mn", "4c", 0.25, 0.25, 0.25], ["Ga", "4a", 0, 0, 0]], "relaxed_in": "r²SCAN", "starting_structure": "a calculated one from the Alexandria database"}, "ground_state": {"method": "r²SCAN", "program": "our DFT code", "energy_above_hull_meV_per_atom": 15, "magnetic_order": "antiferromagnetic"}, "notes_on_the_results": {"notes": ["Within 1.5 eV of the Fermi level the density of states, per eV and atom and averaged over about 0.1 eV, is highest (1.51) at −1.10 eV. It stays above half of that from −1.38 to −0.88 eV. Within 1.5 eV of the Fermi level it is lowest (0.25) at −0.10 eV."]}, "run_times": {"this_property": ["Our DFT code, r²SCAN single point with density of states (12 atoms, 245 k-points, 1,521-point k-mesh for the density of states, spin-polarised): 34 s on 16 vCPUs (AMD EPYC)."]}}